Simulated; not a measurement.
{"formula": "LiFePO4", "space_group": "Pnma", "property": "orbital make-up of the electronic states", "method": {"name": "r²SCAN+U (U = 2.5 eV on Fe), with Löwdin's projections of the states", "program": "our DFT code", "known_error": "In our tests on eleven compounds of Cr to Ni, VASP's U, which acts on other orbitals than our DFT code's, gave the d states 1 to 9 points more of the valence edge, in one made the lowest empty state another band's, and moved the d states' centre up by up to 0.4 eV and the anion's p down by up to 0.6 in the five where those were compared, while another choice of orbitals often changes a share by 10 to 60% of itself."}, "notes": ["Our DFT code projects the states on free atoms' orbitals, made orthogonal by Löwdin's method, and our own script averages over energy, so counts and shares are approximate.", "A shell's centre is the mean energy of the middle 80% of its filled states, over all its element's atoms, and its marks are the means around their 10% and 90% points. Its count includes its share of the bonds, so a formally empty shell has one too.", "What a shell has below the lowest energy that is counted, as in the 2s bands of N, O and F, is left out, so its count can be short.", "Energies are from the valence-band top, and states are counted down to −12 eV. A shell may have gaps between its marks, so its centre is a mean and needn't be a level. Weight in a distant band can pull a mark far out, and the centre too.", "The U lowers the filled states of the shell that it acts on and raises the empty ones, so these figures depend on its size.", "The shares of the highest filled and the lowest empty state are means over any states that are degenerate with them. Those within 0.3 eV can differ, since a flatter band nearby can outweigh that state.", "The rest of the states lies in shells that aren't named, such as most elements' outer s, or in no orbital, as between the atoms. Most metals' empty p shells aren't projected on, so their neighbours' counts and shares take in part of that weight.", "The remaining notes are on the crystal's structure and ground state.", "In our tests on oxides, the gap in r²SCAN with a U missed measured ones by 0.5 eV on average, and was about as often too wide as too narrow.", "r²SCAN+U can choose the wrong magnetic order, or give one to a crystal that really has none."], "caution": "The crystal's structure or ground state is in some doubt; see the notes after the results.", "values": {"filled_shells": {"Fe 3d": {"electrons_per_atom": 6.2, "centre_eV": -3.21, "lower_mark_eV": -6.0, "upper_mark_eV": -0.2}, "P 3p": {"electrons_per_atom": 1.1, "centre_eV": -6.48, "lower_mark_eV": -7.4, "upper_mark_eV": -4.0}, "O 2p": {"electrons_per_atom": 5.1, "centre_eV": -4.25, "lower_mark_eV": -7.4, "upper_mark_eV": -1.8}}, "shares_within_0.3_eV_of_the_valence_band_top_percent": {"Fe 3d": 92, "O 2p": 6, "the rest": 2}, "shares_within_0.3_eV_of_the_conduction_band_bottom_percent": {"Fe 3d": 94, "O 2p": 4, "the rest": 2}, "shares_of_the_highest_filled_state_percent": {"Fe 3d": 91, "O 2p": 7, "the rest": 2}, "shares_of_the_lowest_empty_state_percent": {"Fe 3d": 93, "O 2p": 3, "the rest": 4}}, "structure": {"cell": {"a": 10.16, "b": 6.158, "c": 4.757}, "sites": [["Li", "4c", 0.2127, 0.25, 0.493], ["Fe", "4a", 0, 0, 0], ["P", "4c", 0.4021, 0.25, 0.9228], ["O", "4c", 0.0449, 0.25, 0.71], ["O", "4c", 0.4111, 0.25, 0.2483], ["O", "8d", 0.1625, 0.5447, 0.3045]], "relaxed_in": "r²SCAN+U (U = 2.5 eV on Fe)", "starting_structure": "a calculated one from the Materials Project"}, "ground_state": {"method": "r²SCAN+U", "program": "our DFT code", "energy_above_hull_meV_per_atom": 65, "magnetic_order": "antiferromagnetic"}, "notes_on_the_results": {"notes": ["The remaining notes are on the crystal's structure and ground state.", "The crystal lies 65 meV per atom above another structure of this formula, a measured one (COD 4001845) in space group Pnma too but with its atoms arranged differently.", "In rougher runs, whose k-points may differ, another magnetic order lies only 1.6 meV per Fe above the one that is given, and has a gap in r²SCAN+U that is about 0.5 eV narrower.", "The electrons with a U may settle in several states, and this is the lowest that a search found in this cell."]}, "run_times": {"this_property": ["Our DFT code, r²SCAN+U single point with density of states (28 atoms, 72 k-points, 648-point k-mesh for the density of states, spin-polarised): 2.7 min on 16 vCPUs (AMD EPYC)."]}}